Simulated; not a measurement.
{"formula": "Y3Rh9GeB2", "space_group": "P-3m1", "property": "electric field gradients and quadrupole couplings", "method": {"name": "r²SCAN", "program": "dft", "known_error": "In our tests on 74 crystals, none a known magnet or with a U, 83 quadrupole couplings lay typically 10% from the measured ones, but small ones can be far off, and in four salts with nearly degenerate d orbitals Fe's Mössbauer splittings were mostly 1.6 to 3 times too large."}, "notes": ["The gradients are for atoms at rest. Vzz is the tensor's principal value of largest size. A coupling is the size of eQVzz/h, for the isotope's tabulated quadrupole moment Q (Stone, IAEA, INDC(NDS)-0833, 2021). A site's number counts its element's sites in the structure's order.", "The gradients are those of the magnetic state, whose order, uneven filling of the orbitals or slight distortion can give a site a gradient or an asymmetry that the structure's symmetry forbids. Where it makes a site's atoms differ, the largest is given. An NQR line leaves out the hyperfine field of that order, which would split it."], "caution": "The crystal's structure or ground state is in some doubt; see the notes after the results.", "values": {"sites": {"Y1": {"Vzz_1e21_V_per_m2": -0.82, "asymmetry": 0.0}, "Y2": {"Vzz_1e21_V_per_m2": 0.8, "asymmetry": 0.0}, "Rh1": {"Vzz_1e21_V_per_m2": -3.16, "asymmetry": 0.06}, "Rh2": {"Vzz_1e21_V_per_m2": -2.19, "asymmetry": 0.03}, "Ge": {"Vzz_1e21_V_per_m2": -1.2, "asymmetry": 0.0, "isotope": "73Ge", "quadrupole_coupling_size_MHz": 5.69, "highest_NQR_line_MHz": 0.949}, "B": {"Vzz_1e21_V_per_m2": 0.0}}}, "structure": {"cell": {"a": 6.045, "c": 7.483}, "sites": [["Y", "1a", 0, 0, 0], ["Y", "2d", "1/3", "2/3", 0.3357], ["Rh", "3e", 0.5, 0, 0], ["Rh", "6i", 0.1773, 0.8227, 0.6866], ["Ge", "1b", 0, 0, 0.5], ["B", "2d", "1/3", "2/3", 0.854]], "relaxed_in": "r²SCAN", "starting_structure": "a calculated one from the Alexandria database"}, "ground_state": {"method": "r²SCAN", "program": "dft", "energy_above_hull_meV_per_atom": 96, "magnetic_order": "ferromagnetic", "kind_of_order_is_decided_in_this_method": false}, "notes_on_the_results": {"notes": ["At B, Vzz is under 0.005 in size, and is counted as zero.", "At Y1, Y2, Rh1, Rh2 and Ge, a coarser mesh of k-points may change the gradient by up to a quarter, or by 0.04 × 10²¹ V/m² where it is small.", "The remaining notes are on the crystal's structure and ground state.", "The magnetic order is undecided, since the lowest states are too close to rank with confidence. DFT often gives a metal weak moments that the real one lacks, so this one's may not be real."]}, "run_times": {"this_property": ["r²SCAN single point with electric field gradients, 2 runs (15 atoms, spin-polarised): 49 s (448 k-points) and 79 s (972 k-points) on 16 vCPUs (Intel Xeon)."]}}